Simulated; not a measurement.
{"formula": "Y5Fe2Ag2", "space_group": "Cmce", "property": "relaxed structure and formation energy", "method": {"name": "r²SCAN", "program": "dft", "known_error": "On magnetic metals in our tests, it missed measured formation enthalpies by 0.08 eV per atom and volumes by 2% on average. Its competing phases and elements may have used any of our builds. Put on one zero, their energies agreed within 0.13 meV per atom in nine of ten, but about one magnetic run in fifty ended in another state."}, "notes": ["A learned potential took the relaxation's first steps, and DFT finished it. No distortion of lower symmetry was looked for, except any that an order of spins or orbitals brings, so the crystal may be unstable against one.", "The hull is built from a list of measured and predicted phases of these elements, in the same method. Most of those were relaxed by a learned potential and then loosely by DFT, which in a few left the potential's cell as it was.", "In our tests the cohesive energies of 22 transition metals missed by 0.4 eV per atom on average, and a compound carries its elements' errors in proportion.", "The states at the Fermi level are averaged over about 0.1 eV.", "A label such as Y1 counts that element's sites, in the structure's order.", "The formation energy is relative to hcp Y (ferromagnetic in r²SCAN, unlike the real metal; the moments lower that metal by about 40 meV per Y atom), ferromagnetic bcc Fe and fcc Ag.", "Our list of phases has no other structure of this formula, so none was compared.", "r²SCAN puts the magnetic metals Cr, Fe and Co too low in energy beside many of their compounds, so one that has been made can seem unstable, most of all where that element is among its competing phases. In our tests, the formation energies of CoSb, Co₂P, Zr₂Co, HfCo₂, FeGe, FeSi and Cr₃Si lay about 0.1 to 0.2 eV per atom above measured ones, but those of Pt's alloys with Cr or Fe (CrPt₃, FePt, FePt₃ and Fe₃Pt) lay about as far below.", "r²SCAN can give a metal moments that are too large, or that the real one lacks, and can choose the wrong order."], "structure": {"cell": {"a": 16.328, "b": 7.25, "c": 7.404}, "sites": [["Y", "4a", 0, 0, 0], ["Y", "16g", 0.1325, 0.1828, 0.317], ["Fe", "8f", 0, 0.1044, 0.6097], ["Ag", "8d", 0.2194, 0, 0]], "relaxed_in": "r²SCAN", "before_relaxation": {"source": "a calculated one from the Alexandria database", "space_group": "Cmce", "cell": {"a": 16.357, "b": 7.223, "c": 7.289}, "sites": [["Y", "4a", 0, 0, 0], ["Y", "16g", 0.1277, 0.1827, 0.3165], ["Fe", "8f", 0, 0.1031, 0.6069], ["Ag", "8d", 0.2212, 0, 0]]}}, "values": {"formation_energy_eV_per_atom": -0.044, "energy_above_hull_meV_per_atom": 109, "cohesive_energy_eV_per_atom": 4.01, "band_gap_eV": 0.0, "states_at_fermi_level_per_eV_per_atom": 0.97, "unenhanced_sommerfeld_coefficient_mJ_per_K2_per_mol_of_atoms": 2.28, "density_g_per_cm3": 5.85, "volume_Å3_per_atom": 24.35, "magnetic_order": "antiferromagnetic", "kind_of_order_is_decided_in_this_method": true, "net_moment_μB_per_formula_unit": 0.0, "dimensions_of_bonding": 3, "is_polar": false, "nearest_neighbours_Å": {"Fe–Fe": 2.22, "Y–Fe": 2.98, "Y–Ag": 3.02}, "neighbours": {"Y1": "4 Fe (2 at 2.98 and 2 at 2.99 Å), 8 Y (4 at 3.44 and 4 at 3.46 Å) and 2 Ag at 3.58 Å", "Y2": "3 Ag (1 at 3.02, 1 at 3.05 and 1 at 3.07 Å), 3 Fe (1 at 3.05, 1 at 3.07 and 1 at 3.11 Å) and 2 Y at 3.44 and 3.46 Å", "Fe": "1 Fe at 2.22 Å and 8 Y at 2.98 to 3.11 Å", "Ag": "7 Y (6 at 3.02 to 3.07 and 1 at 3.58 Å)"}, "shortest_distances_of_other_pairs_Å": {"Ag–Ag": 3.76}, "lowest_mixture_of_other_formulas": [{"formula": "Y2Ag", "space_group": "Pnma", "share_of_atoms": 0.667, "formation_energy_eV_per_atom": -0.221, "structure_is_by_analogy": true}, {"formula": "Y6Fe23", "space_group": "Fm-3m", "share_of_atoms": 0.28, "formation_energy_eV_per_atom": -0.017, "structure_is_from": "the Materials Project"}, {"formula": "Y", "share_of_atoms": 0.053}], "energy_above_that_mixture_meV_per_atom": 109}, "run_times": {"relaxation_and_ground_state": ["The learned potential PET-OMat, first guess at the structure, which DFT may not use (18 atoms): 9 s on 4 vCPUs (AMD EPYC).", "r²SCAN single point, 2 runs (18 atoms): 28 s (90 k-points, light settings) and 51 s (36 k-points, spin-polarised) on 4 vCPUs (Intel Xeon).", "r²SCAN single point, 15 runs (spin-polarised): from 16 s (18 atoms, 96 k-points, light settings) to 1.9 min (36 atoms, 72 k-points, light settings) on 16 vCPUs, summing to 13 min.", "r²SCAN relaxation (18 atoms, 96 k-points, spin-polarised, 6 steps): 75 s on 16 vCPUs (Intel Xeon).", "r²SCAN single point with band energies (36 atoms, 100 k-points, bands at 86 k-points, spin-polarised): 3.0 min on 16 vCPUs (Intel Xeon).", "Together these used 4.8 vCPU-hours."]}}